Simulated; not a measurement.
{"material": "amorphous Y₅₄Hf₃₄Ti₁₂ oxide", "nominal_atomic_percent": {"Hf": 12.45, "O": 63.37, "Ti": 4.4, "Y": 19.78}, "how_its_cells_were_made": "The learned potential PET-MAD-S 1.6 cooled 6 melts of about 101 atoms (starting temperature 4300 to 4400 K) at 94 to 290 K/ps, with its pressure corrected to DFT's, to 45% of their starting temperature, and then to 300 K in a few ps. VASP, in r²SCAN+rVV10 without spin, then relaxed each glass's atoms and volume at 0 K. Springs kept the hot anions from pairing. So fast a quench leaves more disorder than a real glass has, and the composition may really crystallise or unmix.", "cell": "Number 1 of 6. One cell's values scatter about the glass's.", "atoms_in_the_cell": {"Hf": 13, "O": 64, "Ti": 4, "Y": 20}, "structure": {"method": "A learned potential's quench, last relaxed in r²SCAN+rVV10 by our DFT code.", "cubic_cell_side_angstrom": 10.972, "positions_angstrom": {"Hf": [[1.49, 9.93, 6.64], [1.18, 5.84, 4.31], [4.04, 5.6, 6.08], [9.44, 4.27, 5.56], [5.47, 6.07, 9.18], [9.74, 8.76, 4.35], [9.26, 0.95, 6.42], [5.52, 8.46, 0.39], [0.4, 4.96, 10.64], [6.81, 10.01, 4.1], [5.59, 3.44, 0.49], [8.32, 7.23, 10.62], [10.35, 6.72, 7.48]], "O": [[10.16, 9.58, 2.55], [10.77, 7.13, 3.57], [5.74, 3.9, 8.61], [3.76, 3.62, 6.73], [5.89, 0.77, 4.99], [0.61, 5.93, 8.91], [3.1, 9.61, 7.94], [8.52, 10.55, 7.79], [2.48, 2.23, 3.59], [7.76, 8.17, 3.89], [6.46, 10.3, 10.93], [9.51, 0.62, 10.17], [1.09, 8.99, 10.56], [0.1, 0.17, 7.56], [9.78, 6.05, 0.59], [8.75, 5.3, 7.22], [3.87, 9.89, 10.93], [3.02, 9.51, 4.98], [2.43, 0.67, 5.91], [1.67, 3.51, 10.24], [3.5, 5.9, 8.16], [2.99, 0.43, 1.88], [5.15, 2.36, 2.23], [7.15, 7.59, 1.24], [8.99, 2.32, 2.42], [8.08, 5.37, 4.56], [0.4, 9.65, 5.06], [1.94, 9.11, 2.2], [2.33, 6.43, 2.68], [8.65, 10.57, 4.93], [9.36, 8.91, 0.16], [3.49, 4.21, 1.84], [2.8, 4.51, 4.62], [4.26, 2.06, 10.66], [1.63, 0.67, 10.55], [7.25, 2.54, 10.73], [9.16, 7.59, 8.84], [2.2, 2.02, 8.17], [10.43, 2.75, 7.0], [1.76, 6.39, 0.22], [7.78, 2.05, 7.65], [4.74, 6.96, 1.83], [10.96, 4.06, 4.12], [2.57, 6.86, 5.47], [7.21, 0.36, 2.53], [4.45, 4.9, 10.66], [5.22, 6.5, 4.59], [5.24, 0.82, 7.95], [0.63, 8.38, 7.74], [5.29, 9.42, 2.68], [0.39, 1.07, 2.01], [6.01, 9.02, 5.7], [6.5, 7.8, 9.67], [0.18, 3.7, 1.48], [6.88, 4.3, 1.94], [5.36, 3.56, 4.62], [7.29, 5.37, 10.25], [10.95, 1.45, 4.64], [5.79, 6.16, 7.19], [0.19, 5.49, 6.09], [9.35, 7.81, 6.1], [4.12, 7.31, 10.37], [9.87, 3.71, 9.91], [8.34, 2.57, 5.27]], "Ti": [[3.37, 5.99, 1.11], [3.85, 3.41, 3.53], [2.2, 10.13, 0.67], [10.7, 2.43, 3.06]], "Y": [[0.2, 1.93, 9.14], [7.28, 0.57, 9.25], [3.44, 3.73, 8.89], [7.26, 7.13, 5.96], [3.69, 7.98, 3.66], [0.17, 7.9, 1.47], [10.12, 9.62, 9.12], [6.72, 6.29, 2.97], [4.54, 10.42, 6.26], [1.63, 2.62, 5.99], [5.79, 2.54, 6.63], [3.45, 0.47, 9.19], [9.13, 10.97, 1.31], [7.01, 2.39, 3.52], [8.81, 3.9, 0.91], [1.66, 10.97, 3.7], [5.15, 0.32, 1.47], [2.25, 7.56, 9.16], [8.0, 3.91, 8.75], [2.13, 2.33, 1.1]]}}, "density": {"method": "The volume that VASP's r²SCAN+rVV10 gave after the learned potential's quench.", "known_error": "It was 4% from the measured density (root mean square) in 45 oxide glasses and dense films.", "g_per_cm3": 6.68}, "thermal_conductivity": {"method": "Calculated by the harmonic theory of Allen and Feldman, in r²SCAN+rVV10 without spin, by our plane-wave PAW DFT code. That relaxed the cell's atoms again at its volume, to 0.003 eV/Å, and found its force constants by perturbation theory, at 500 eV and Γ. They were interpolated to 4×4×4 wavevectors, with the long-ranged forces of the Born charges. A mode's diffusivity sums its couplings to the others by the heat flux, and we gave that sum's delta function a Gaussian's standard deviation of 1.1 meV, which is four spacings of the lower half of the modes. The modes have Bose–Einstein statistics, and the structure is frozen at every temperature. Anharmonicity, the long free paths of sound waves, any electrons' heat and a film's interfaces are left out.", "known_error": "It usually reads low, and it failed its check on films. For about 55 bulk oxide glasses at room temperature, it gave a median 0.8 of the measured value, and 0.65 to 1.1 for eight in ten. About a quarter of those were measured as diffusivities, which we multiplied by our own heat capacities. For 19 oxide and nitride films the median was 0.8 too, but that range was 0.5 to 1.6, and it predicted the changes between one laboratory's films no better than assuming none. In–Zn and In–Ga–Zn oxides read 0.45 to 0.75, and no oxide of Hf or Zr could be checked. Other temperatures are nearly unchecked, and the cold values can be much lower still, as Si₃N₄'s was at 100 K.", "at_300_k_w_per_m_k": 0.865, "along_x_y_and_z_at_300_k_w_per_m_k": [0.861, 0.828, 0.907], "by_temperature_w_per_m_k": {"100 K": 0.424, "150 K": 0.597, "200 K": 0.72, "250 K": 0.806, "300 K": 0.865, "400 K": 0.937, "500 K": 0.976, "600 K": 0.999}}, "dielectric_response": {"method": "Perturbation theory in r²SCAN+rVV10 by our DFT code, on a shifted 2×2×2 mesh, with the ions' part from the harmonic modes at Γ. One soft mode can dominate that part in a cell.", "known_error": "These weren't themselves checked against measurements. In 356 oxide cells both constants were a median 2% above those of a method in VASP, whose static constant erred by about 25% against measured oxides. That one was 1.6 to 1.8 times too high for five of nine films with much La or Zr, and only 0.4 to 0.6 of the four highest measured constants, those of Nb₂O₅, SrTa₂O₆, LaLuO₃ and a bismuth borate.", "electronic_dielectric_constant": 4.24, "static_dielectric_constant": 20.9, "mean_born_charges_e": {"Hf": 5.0, "O": -2.49, "Ti": 4.57, "Y": 3.81}}, "notes_on_the_results": {"remarks": ["2 of the 6 melts showed Bragg peaks at first, and ended amorphous only when cooled again, faster."]}, "run_times": ["r²SCAN+rVV10 relaxation, perturbation theory with a field and Allen–Feldman sums in our DFT code (101 atoms): 660 s on 16 vCPUs (AMD EPYC)."]}